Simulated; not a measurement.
{"formula": "BaLaBiCuO5", "space_group": "P4mm", "property": "magnetic ground state among collinear orders", "method": {"name": "r²SCAN", "program": "dft", "known_error": "On insulators without a U in our tests, it told rightly whether a magnet has a net moment or is an antiferromagnet in 124 of 135, missed measured ordered moments by 0.4 μB on average, and gave an order to 9 of 22 that really have none. Its competing phases and elements may have used any of our builds. Put on one zero, their energies agreed within 0.13 meV per atom in nine of ten, but about one magnetic run in fifty ended in another state."}, "notes": ["The moments are spins alone, and a site's is that within a sphere whose radius is about 0.4 of its atom's shortest bond.", "The values with spin–orbit coupling rest on a further run, with no atom moved and the spins started along c. All the others leave it out.", "r²SCAN binds monovalent Cu in oxides too weakly against divalent Cu and the metal, by about 0.1 eV for each Cu atom in our test against measurement. So it makes Cu₂O unstable against CuO and Cu, though the real one is stable."], "caution": "Some of these results are doubtful; see the notes after them.", "values": {"magnetic_order": "antiferromagnetic", "kind_of_order_is_decided_in_this_method": true, "net_moment_μB_per_formula_unit": 0.0, "site_moments_μB": {"Cu": [0.48, -0.48]}, "with_spin_orbit": {"sizes_of_spin_moments_μB": {"Cu": 0.48}}, "without_it_on_the_same_k_points": {"sizes_of_spin_moments_μB": {"Cu": 0.48}}, "list_of_orders": [{"order": "the ground state's order (spins opposed in all of the Cu–Cu pairs at 3.99 Å and none at 9.13 Å)", "energy_meV_per_magnetic_atom": -68}, {"order": "spins opposed in all of the Cu–Cu pairs at 3.99 Å and all at 9.13 Å", "energy_meV_per_magnetic_atom": -66}, {"order": "no moments", "energy_meV_per_magnetic_atom": 0}, {"order": "spins opposed in half of the Cu–Cu pairs at 3.99 Å and all at 9.13 Å (0.4 μB on Cu)", "energy_meV_per_magnetic_atom": 0.1}]}, "structure": {"cell": {"a": 3.995, "c": 9.119}, "sites": [["Ba", "1a", 0, 0, 0], ["La", "1a", 0, 0, 0.3964], ["Bi", "1b", 0.5, 0.5, 0.673], ["Cu", "1b", 0.5, 0.5, 0.1965], ["O", "1b", 0.5, 0.5, 0.9338], ["O", "2c", 0.5, 0, 0.2187], ["O", "2c", 0.5, 0, 0.5579]], "relaxed_in": "r²SCAN", "starting_structure": "a calculated one from the Alexandria database"}, "ground_state": {"method": "r²SCAN", "program": "dft", "energy_above_hull_meV_per_atom": 82}, "notes_on_the_results": {"notes": ["By their coarse meshes of k-points, the list's energies can be several meV off.", "Spins are opposed in all of the Cu–Cu pairs at 4.00 Å and in none at 5.65 Å. The spins form alternating (110) layers, 2.8 Å apart. The pairs that O bridges at over 140° are Cu–O–Cu at 4.00 Å (168°), all opposed.", "This is the lowest state found from eight collinear starts. The list's distances and energies, per Cu, are from rougher runs with fewer k-points, on the structure relaxed from parallel spins. With the two compared states relaxed and with the full k-points, this state lies 70 meV per Cu below the state without moments. The list leaves out further states, from +0.1 up.", "Without a U, the gap in r²SCAN of a compound with moments on an open d shell can be several times too narrow."]}}